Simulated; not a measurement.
{"formula": "AcGa(PO4)2", "space_group": "P-3", "property": "electric field gradients and quadrupole couplings", "method": {"name": "r²SCAN", "program": "dft", "known_error": "In our tests on 74 crystals, 83 quadrupole couplings of various elements lay typically 10% from the measured ones, and within 25% four times in five, though small ones can be far off."}, "notes": ["The gradients are for atoms at rest. Vzz is the tensor's principal value of largest size. A coupling is the size of eQVzz/h, for the isotope's tabulated quadrupole moment Q (Stone, IAEA, INDC(NDS)-0833, 2021). A site's number counts its element's sites in the structure's order.", "We haven't compared a gradient at Ac with measurement, so the known error doesn't cover it.", "The values leave out spin–orbit coupling.", "The remaining notes are on the crystal's structure and ground state.", "The gap in r²SCAN is typically 20 to 30% too narrow, by our tests."], "structure": {"cell": {"a": 4.89, "c": 7.104}, "sites": [["Ga", "1a", 0, 0, 0], ["Ac", "1b", 0, 0, 0.5], ["P", "2d", "1/3", "2/3", 0.2351], ["O", "2d", "1/3", "2/3", 0.4524], ["O", "6g", 0.0718, 0.3382, 0.1736]], "relaxed_in": "r²SCAN", "starting_structure": "a calculated one from the Alexandria database"}, "values": {"sites": {"Ga": {"Vzz_1e21_V_per_m2": -1.51, "asymmetry": 0.0, "Vzz_axis": "along c", "isotope": "69Ga", "quadrupole_coupling_size_MHz": 6.25, "highest_NQR_line_MHz": 3.13}, "Ac": {"Vzz_1e21_V_per_m2": -10.4, "asymmetry": 0.0}, "P": {"Vzz_1e21_V_per_m2": -0.191, "asymmetry": 0.0}, "O1": {"Vzz_1e21_V_per_m2": 7.06, "asymmetry": 0.0, "isotope": "17O", "quadrupole_coupling_size_MHz": 4.37, "highest_NQR_line_MHz": 1.31}, "O2": {"Vzz_1e21_V_per_m2": 9.59, "asymmetry": 0.31, "isotope": "17O", "quadrupole_coupling_size_MHz": 5.94, "highest_NQR_line_MHz": 1.75}}}, "ground_state": {"method": "r²SCAN", "program": "dft", "energy_above_hull_meV_per_atom": 17, "magnetic_order": "none"}, "notes_on_the_results": {"notes": ["By Löwdin's projections, Ga's p orbital along the axis of Vzz holds 0.45 electrons, and the two across it 0.40 each on average. These counts move charge from anions to cations, so they compare only between sites with like neighbours, and to about 0.03 electron. In our tests an imbalance of under 0.2 electron followed the gradient poorly."]}, "run_times": {"this_property": ["r²SCAN single point with electric field gradients (12 atoms, 288 k-points): 16 s on 4 vCPUs (Intel Xeon).", "r²SCAN single point (12 atoms, 288 k-points): 24 s on 4 vCPUs (Intel Xeon).", "Together these used 2.7 vCPU-minutes."]}}